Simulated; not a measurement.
{"formula": "Rh2CuSn", "space_group": "Fm-3m", "property": "relaxed structure and ground state", "method": {"name": "HSEsol", "program": "dft", "in_general": "The crystal is relaxed with density functional theory in a plane-wave PAW code, using HSEsol, a hybrid of PBEsol with a quarter of exact exchange at short range, with spin. DFT starts from a learned potential's guess (PET-MAD or PET-OMat) where that lies near the starting structure, and from the starting structure too where the guess goes far. A few collinear magnetic orders are tried wherever a moment survives, and the relaxation keeps the starting symmetry unless such an order lowers it. All this is at 0 K, for perfectly ordered crystals, without zero-point energy, spin–orbit coupling, a Hubbard U or long-range dispersion forces. Here r²SCAN relaxes each crystal first and searches its magnetic orders. HSEsol then relaxes it again on a coarser k-mesh, and its energy is corrected to the usual mesh by the change that r²SCAN shows between the two. In HSE06, where we tested it, that leaves an error of about 2 meV per atom in an insulator, and up to 20 in a metal. Where both functionals give a crystal no moments and a gap of over 0.15 eV, and r²SCAN shows that the coarser mesh displaces its structure, that is corrected in the same way.", "caveats": ["HSEsol keeps HSE06's screening length, which HSE06's authors chose partly by its agreement with 13 solids' measured band gaps."]}, "notes": ["HSEsol began from r²SCAN's result, and ran on a coarser k-mesh. Its energy is corrected to the usual mesh by the change that r²SCAN shows between the two, which in a metal leaves it uncertain by 5 to 20 meV per atom."], "structure": {"cell": {"a": 6.089}, "sites": [["Rh", "8c", 0.25, 0.25, 0.25], ["Cu", "4a", 0, 0, 0], ["Sn", "4b", 0.5, 0.5, 0.5]], "relaxed_in": "HSEsol", "starting_structure": "a measured one from the Crystallography Open Database", "before_relaxation": {"space_group": "Fm-3m", "cell": {"a": 6.146}, "sites": [["Rh", "8c", 0.25, 0.25, 0.25], ["Cu", "4a", 0, 0, 0], ["Sn", "4b", 0.5, 0.5, 0.5]]}}, "values": {"volume_Å3_per_atom": 14.11, "density_g_per_cm3": 11.42, "formation_energy_eV_per_atom": -0.555, "band_gap_eV": 0.0, "magnetic_order": "none"}, "measured": ["Measured at an unlisted temperature: a = 6.146 Å (Suits, Solid State Communications 18, 423, 1976; COD 1525353). The relaxed volume is 2.8% smaller."], "notes_on_the_results": {"notes": ["Relaxed Rh₂CuSn: space group Fm-3m, 4 atoms in the primitive cell, 14.11 Å³ per atom, 11.42 g/cm³", "Neighbours: Rh has 4 Sn at 2.64 Å, 4 Cu at 2.64 Å and 6 Rh at 3.04 Å. Cu has 8 Rh at 2.64 Å and 6 Sn at 3.04 Å. Sn has 8 Rh at 2.64 Å and 6 Cu at 3.04 Å.", "Formation energy: −0.555 eV per atom, from fcc Rh (space group Fm-3m), fcc Cu (space group Fm-3m) and grey Sn (space group Fd-3m).", "Magnetism: no moments. No lower state with moments came from a search in r²SCAN, or from a start with high spins in HSEsol.", "r²SCAN had relaxed the crystal to 14.56 Å³ per atom.", "Band gap (HSEsol): none, so it is a metal."]}, "run_times": {"this_calculation": ["r²SCAN single point, 6 runs (4 atoms): from 5 s (8×8×8 k-mesh, light settings) to 11 s (16×16×16 k-mesh) on 4 vCPUs, summing to 41 s.", "r²SCAN relaxation, 2 runs (4 atoms, 4 steps): 4 s (9×9×9 k-mesh) and 17 s (15×15×15 k-mesh) on 4 vCPUs (AMD EPYC).", "HSEsol single point, 3 runs (4 atoms, 7×7×7 k-mesh): from 19 s to 68 s (spin-polarised) on 16 vCPUs (AMD EPYC), summing to 2.4 min.", "HSEsol relaxation (4 atoms, 7×7×7 k-mesh, 5 steps): 1.7 min on 16 vCPUs (AMD EPYC).", "Together these used 70 vCPU-minutes."]}}